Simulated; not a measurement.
{"formula": "Sc2Ge0.2Si1.8O7", "space_group": "C2/m", "property": "random alloy", "of": {"alloy": "Sc2(Ge1-xSix)2O7", "x": 0.9}, "method": {"name": "r²SCAN on a special quasirandom cell of 110 atoms, at 0 K and without the entropy of mixing; the gap is HSE06's without spin–orbit coupling, self-consistent on one k-point, plus what a dense mesh adds in the end members, and with degenerate band edges averaged", "program": "The DFT code, and icet 4.0 for the arrangement"}, "notes": ["In our tests two codes' mixing energies differed by up to 1.3 meV per atom, which here would be 0.08 eV in the interaction parameter.", "The cell holds only 2 Ge atoms, so it is a rough stand-in for a random alloy, above all for the bowing.", "The distances are means over each shared site's 4 nearest atoms.", "Coordinates of k are in the reciprocal axes of the conventional cell."], "structure": {"cell": {"a": 6.52, "b": 8.518, "c": 4.712, "beta": 102.81}, "sites": [["Sc", "4g", 0, 0.3096, 0], [{"Ge": 0.1, "Si": 0.9}, "4i", 0.2251, 0, 0.4076], ["O", "2c", 0, 0, 0.5], ["O", "4i", 0.3955, 0, 0.7215], ["O", "8j", 0.2363, 0.1585, 0.2124]], "relaxed_in": "r²SCAN", "starting_structure": "one between the relaxed Sc2Ge2O7 and Sc2Si2O7, both begun in the structure of Sc2Ge2O7, which is a calculated one from the Open Quantum Materials Database"}, "values": {"band_gap_eV": 6.4, "band_gap_with_spin_orbit_eV": 6.4, "gap_type": "indirect", "valence_top_at": "Γ", "conduction_bottom_at": "zone-boundary point k = (0, 1, 0)", "least_direct_gap_eV": 6.59, "bowing_at_this_x_eV": 0.08, "end_members_gaps_in_this_structure_eV": {"Sc2Ge2O7": 6.34, "Sc2Si2O7": 6.39}, "mixing_energy_meV_per_atom": 1.8, "interaction_parameter_eV_per_shared_site": 0.107, "formation_energy_eV_per_atom": -3.371, "density_g_per_cm3": 3.47, "volume_Å3_per_atom": 11.6, "volume_above_vegards_law_percent": 0.0, "mean_nearest_neighbour_distances_Å": {"Ge–O": 1.73, "Si–O": 1.63}}, "ground_state": {"method": "r²SCAN", "program": "dft", "energy_above_hull_meV_per_atom": 2}, "notes_on_the_results": {"notes": ["The bowing is of the gap from Γ to zone-boundary point k = (0, 1, 0), which is 6.53 eV in Sc2Ge2O7 and 6.39 in Sc2Si2O7.", "The structure is the supercell's average, in Sc2Ge2O7's symmetry, and the atoms lie up to 0.12 Å from its sites. A learned potential took the relaxation's first steps, and DFT finished it.", "The formation energy is relative to hcp Sc (ferromagnetic in r²SCAN, unlike the real metal; the moments lower that metal by about 40 meV per Sc atom), diamond Ge, diamond Si and O₂ molecules."], "on_the_method": {"known_error": "In our tests on 19 crystals other than halides to which it gave over 6 eV, HSE06 missed the measured gap, mostly an edge of absorption, by 0.65 eV on average, and was usually too narrow."}}, "run_times": {"this_property": ["r²SCAN single point, 2 runs (11 atoms): 6 s (80 k-points, spin-polarised) and 10 s (270 k-points) on 4 vCPUs (AMD EPYC).", "r²SCAN relaxation (11 atoms, 80 k-points, 4 steps): 6 s on 4 vCPUs (AMD EPYC).", "r²SCAN single point with band energies (11 atoms, 80 k-points, bands at 147 k-points): 7 s on 16 vCPUs (AMD EPYC).", "r²SCAN single point with band energies (11 atoms, 80 k-points, bands at 31 k-points): 7 s on 4 vCPUs (AMD EPYC).", "The learned potential PET-MAD, first guess at the structure, which DFT may not use (11 atoms): 13 s on 4 vCPUs (AMD EPYC).", "r²SCAN single point, 4 runs (11 atoms): from 9 s (80 k-points) to 17 s (324 k-points) on 4 vCPUs, summing to 52 s.", "r²SCAN relaxation (11 atoms, 80 k-points, 4 steps): 13 s on 4 vCPUs (Intel Xeon).", "r²SCAN relaxation (110 atoms, 2×2×2 k-mesh, 4 steps): 35 s on 16 vCPUs (Intel Xeon).", "r²SCAN single point with band energies, 2 runs: 6 s (11 atoms, 80 k-points, bands at 145 k-points) and 18 s (110 atoms, 1 k-point, bands at 6 k-points) on 16 vCPUs (Intel Xeon).", "r²SCAN single point with band energies, 3 runs (11 atoms): from 6 s (10 k-points, bands at 5 k-points) to 7 s (80 k-points, bands at 11 k-points) on 4 vCPUs (Intel Xeon), summing to 19 s.", "The learned potential PET-MAD, relaxations of the shaken end members, with the choice of their supercell (110 atoms): 62 s on 4 vCPUs (AMD EPYC).", "HSE06 single point with band energies, 4 runs (11 atoms, bands at 5 k-points): from 8 s (48 k-points) to 22 s (10 k-points) on 16 vCPUs, summing to 46 s.", "icet and the learned potential PET-MAD, search for a special quasirandom structure, and its relaxation to start DFT from (110 atoms): 43 s on 4 vCPUs (AMD EPYC).", "r²SCAN+SOC single point with band energies, 2 runs (11 atoms, 10 k-points, bands at 5 k-points): 12 to 14 s each on 4 vCPUs (Intel Xeon).", "HSE06 single point with unfolded bands (110 atoms, 1 k-point, bands at 5 k-points): 37 min on 16 vCPUs (Intel Xeon).", "Together these used 11 vCPU-hours.", "Its runs, timed or not, include those on its pure end members."]}}